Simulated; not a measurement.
{"formula": "VS2Br2", "space_group": "P-1", "property": "magnetic ordering temperature, exchange couplings and magnons", "method": {"name": "r²SCAN+rVV10 fit to collinear orders' energies, with a classical Monte Carlo", "program": "The DFT code and UppASD 6.0.2", "known_error": "On insulators in our tests, it came within a quarter of the measured ordering temperature for 8 of 17, and was mostly too high."}, "notes": ["These values belong to the calculated collinear order, which may well not be the real one, and another order would have others.", "The couplings are from the energies of collinear orders, with the relaxed crystal held. 16 runs were made, in cells of up to 20 atoms. The k-meshes have 18 to 48 points.", "The Curie–Weiss temperature is much rougher than an ordering temperature, and can have the wrong sign where couplings compete.", "A coupling's neighbours are the number of such pairs that an atom of its first site has, on average.", "With the same couplings, quantum spins S would have mean-field and Curie–Weiss temperatures (S + 1)/S times as large as these classical ones.", "The remaining notes are on the crystal's structure and ground state.", "Without a U, the gap in r²SCAN+rVV10 of a compound with moments on an open d shell can be several times too narrow.", "r²SCAN+rVV10 can choose the wrong magnetic order, or give one to a crystal that really has none."], "structure": {"cell": {"a": 6.498, "b": 6.508, "c": 7.081, "alpha": 88.58, "beta": 112.66, "gamma": 120.31}, "sites": [["V", "2i", 0.1347, 0.3681, 0.0013], ["S", "2i", 0.1455, 0.5602, 0.297], ["S", "2i", 0.2012, 0.7363, 0.883], ["Br", "2i", 0.2397, 0.0829, 0.2343], ["Br", "2i", 0.3453, 0.3282, 0.7662]], "relaxed_in": "r²SCAN+rVV10", "starting_structure": "a calculated one, made by putting other elements into a structure from the Materials Project or the Crystallography Open Database and relaxing it with the learned potential PET-OMat"}, "values": {"neel_temperature_K": null, "mean_field_temperature_K": null, "curie_weiss_temperature_K": -441, "model_keeps_the_order": null, "magnon_bandwidth_meV": null, "mean_spins_with_what_they_induce_μB": {"V": 1.0}, "chief_couplings": [{"pair": "V–V", "distance_Å": 3.0, "neighbours": 1, "spins": "opposed", "J_meV": -116.6}, {"pair": "V–V", "distance_Å": 6.47, "neighbours": 2, "spins": "parallel", "J_meV": 1.0}, {"pair": "V–V", "distance_Å": 6.47, "neighbours": 1, "spins": "opposed", "J_meV": 0.8}]}, "ground_state": {"method": "r²SCAN+rVV10", "program": "dft", "energy_above_hull_meV_per_atom": 26, "magnetic_order": "antiferromagnetic"}, "notes_on_the_results": {"notes": ["They are fitted to E = −Σ J e·e over pairs of unit vectors, so a positive J favours parallel spins. There are 7 couplings, out to 6.5 Å, which take in those of longer bonds. Of the couplings, 4 are too small to tell from none, and taken as none. The fit misses the energies by 0.47 meV per spin, where those energies span 120 meV per spin.", "All of one atom's couplings add up to: V +118 meV. In such a sum each counts as positive where it favours this order. In the model, parallel spins lie 116 meV per spin above this order, with the structure held.", "Cooled in UppASD, the model ends in a spiral or canted state, 0.79 meV per spin below this order. That gain is 1.3% of the cooled state's energy. In that state the V–V pairs at 6.47 Å that are opposed in this order have a mean cosine of +0.99. The gain is under twice what the fit misses its own energies by, so it doesn't show which state is really lower.", "In a classical Monte Carlo (UppASD) it is disordered even at a twenty-fifth of the 462 K of mean field, so no ordering temperature or magnons are given. Its couplings of over a twentieth of the strongest join the spins only into small groups."]}, "run_times": {"this_property": ["r²SCAN+rVV10 single point, 21 runs (spin-polarised): from 5 s (20 atoms, 18 k-points) to 18 s (20 atoms, 24 k-points) on 16 vCPUs, summing to 3.5 min.", "UppASD, classical Heisenberg Monte Carlo temperature scan with the model's ground state (2 spins and 4 couplings per cell, supercells of some thousands of spins): 33 s on 16 vCPUs (Intel Xeon).", "Together these used 65 vCPU-minutes."]}}